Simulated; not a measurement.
{"formula": "La3Au3Bi4", "space_group": "I-43d", "property": "doping limits", "method": {"name": "r²SCAN+rVV10 supercells of the charged native defects, at one k-point, corrected for their size, and set against HSE06's band edges", "program": "VASP 6.6.1, with our DFT code for the band edges and the permittivity, and pydefect 0.10.1 for the correction", "known_error": "Where two crystals' limits differed by 0.75 eV or more, the one with the lower value had reached the higher measured carrier density in 26 of 26 p-type pairs, mostly against three oxides, and 36 of 47 n-type ones, and in wide gaps the limits can be too hopeful by 0.7 eV or more."}, "notes": ["The limits are from vacancies of La, Au and Bi; interstitial La, Au and Bi; the antisites Bi on La, Bi on Au, La on Bi, La on Au, Au on Bi and Au on La. Net charges are in brackets, with any spin. With its electrons paired, each is taken at its usual charges, or, if it has none, at growing charges of both signs, up to one that is too great for it, and beyond 4 only as far as its ions' full charges lead. Unpaired electrons are tried where one of those states has a level for them. A listed state needn't be the defect's stable one anywhere in the gap, and at a high charge may include carriers that the host traps beside it. The supercell has 60 atoms, and its images lie 10.3 Å apart. There, at one mean-value k-point, away from Γ, VASP relaxed 109 defect structures with PBEsol, and then, with r²SCAN+rVV10, each defect's best at each charge that it held. A relaxation stops, often at its first step in the second functional, once it is predicted to gain under 4 meV more in the first or 8 meV in the second, and that gain is counted. One that runs out of steps may have up to 50 meV left. The size correction (after Kumagai and Oba) uses a static permittivity of 34.", "A limit is the Fermi level at which the first of these native defects costs nothing, and says nothing of whether a dopant dissolves or is shallow.", "The remaining notes are on the crystal's structure and ground state.", "The ground state's band edges weren't searched for again with spin–orbit coupling, so its gap with that may be too wide. The ground state's two gaps alone don't show whether spin–orbit coupling has inverted the bands.", "Without spin–orbit coupling, the gap in r²SCAN+rVV10 of a compound of Pb, Bi or Po can be far wider than the real one, as it is in PbTe and Bi₂Te₃.", "With spin–orbit coupling a gap in r²SCAN+rVV10 is usually too narrow, unless the bands are inverted, so it needn't be nearer the real one than the gap without."], "values": {"host_band_gap_eV": 0.77, "p_type_limit_above_valence_band_eV": -0.37, "n_type_limit_below_conduction_band_eV": -0.31, "growth_for_these_limits": "the best for each doping"}, "structure": {"cell": {"a": 10.334}, "sites": [["La", "12a", 0.375, 0, 0.25], ["Au", "12b", 0.875, 0, 0.25], ["Bi", "16c", 0.0874, 0.0874, 0.0874]], "relaxed_in": "r²SCAN+rVV10", "starting_structure": "a calculated one from the Materials Project"}, "ground_state": {"method": "r²SCAN+rVV10", "program": "our DFT code", "energy_above_hull_meV_per_atom": 0, "magnetic_order": "none"}, "notes_on_the_results": {"notes": ["Aligned by the mean electrostatic potential, HSE06's valence-band top lies 0.11 eV below r²SCAN+rVV10's, and its conduction-band bottom 0.09 eV above r²SCAN+rVV10's, whose gap is 0.58 eV with the supercell's settings. These values leave out spin–orbit coupling, which narrows the ground state's gap by 0.20 eV. The chemical potentials are bounded by the crystal's competing phases, calculated in our DFT code with r²SCAN+rVV10 at 0 K. Any lower form of its own formula is ignored.", "p-type limit: −0.37 eV, counted from the valence-band top into the gap, and so inside the band. Only with the Fermi level there would Au on Bi (2+), interstitial Au (+) and Bi on Au (4+) cost nothing. This is in the growth that favours p-type doping most, with chemical potentials, counted from the elements at 0 K, of −2.90 eV for La, −0.17 eV for Au and −0.06 eV for Bi.", "In that growth, with the Fermi level at the valence-band top, the formation energies, in the order in which the donors would pin it, are 0.74 eV for Au on Bi (2+), 0.37 eV for interstitial Au (+), 1.48 eV for Bi on Au (4+), 1.35 eV for Bi on Au (3+, spin 1/2), 2.30 eV for interstitial Bi (4+, spin 1/2), 1.99 eV for the Bi vacancy (3+), 1.34 eV for Bi on Au (2+), 2.06 eV for interstitial Bi (3+), 4.27 eV for La on Bi (6+), 3.94 eV for La on Bi (5+, spin 1/2), 3.63 eV for interstitial La (4+, spin 1/2), 3.70 eV for La on Bi (4+), 1.96 eV for the Bi vacancy (2+, spin 1/2), 0.99 eV for Au on Bi (+, spin 1/2), 2.35 eV for interstitial Bi (2+, spin 1/2), 3.56 eV for La on Bi (3+, spin 1/2), 4.18 eV for interstitial La (3+), 3.54 eV for La on Bi (2+), 1.86 eV for Bi on Au (+, spin 1/2), 2.05 eV for the Bi vacancy (+), 4.55 eV for La on Au (2+), 4.84 eV for interstitial La (2+, spin 1/2), 2.77 eV for interstitial Bi (+), 3.61 eV for La on Bi (+, spin 1/2), 5.19 eV for La on Au (+, spin 1/2) and 5.62 eV for interstitial La (+). Where a defect costs more at a greater charge, by these energies it never takes that charge with the Fermi level in the gap. Au on Bi (2+) has 3 Au at 2.86 Å and 6 La at 3.37 to 3.82 Å, where Bi had 3 Au at 2.91 Å and 6 La at 3.53 to 3.62 Å, and lies 0.3 Å off the site.", "n-type limit: −0.31 eV, counted from the conduction-band bottom into the gap, and so inside the band. Only with the Fermi level there would the Au vacancy (−), the La vacancy (3−) and Au on Bi (2−) cost nothing. This is in the growth that favours n-type doping most, with chemical potentials, counted from the elements at 0 K, of −2.88 eV for La, −0.13 eV for Au and −0.10 eV for Bi.", "In that growth, with the Fermi level at the conduction-band bottom, the formation energies, in the order in which the acceptors would pin it, are 0.31 eV for the Au vacancy (−), 0.92 eV for the La vacancy (3−), 0.62 eV for Au on Bi (2−), 1.06 eV for Au on Bi (3−, spin 1/2), 1.53 eV for Au on Bi (4−), 1.25 eV for Au on La (2−), 1.39 eV for the La vacancy (2−, spin 1/2), 1.44 eV for Bi on La (2−), 0.79 eV for Au on Bi (−, spin 1/2), 2.45 eV for the Bi vacancy (3−), 2.32 eV for the Bi vacancy (2−, spin 1/2), 1.20 eV for Bi on La (−, spin 1/2), 3.06 eV for Bi on Au (2−), 1.82 eV for Au on La (−, spin 1/2), 2.28 eV for the Bi vacancy (−), 2.87 eV for Bi on Au (−, spin 1/2), 3.66 eV for interstitial Bi (−) and 3.98 eV for La on Bi (−, spin 1/2). Where a defect costs more at a greater charge, by these energies it never takes that charge with the Fermi level in the gap. Around the Au vacancy (−), its 4 nearest Bi (at first 2.91 Å away) move about 0.1 Å inwards, and its 4 nearest La (at first 3.16 Å away) move about 0.1 Å inwards.", "Interstitial Au (3+), interstitial Au (2+), Bi on La (2+), Bi on La (+), Au on Bi (4+) and Au on Bi (3+) are left out, since each doesn't hold that charge here, and takes electrons from the valence band or from distant atoms. Interstitial Bi (3−), interstitial Bi (2−), Bi on La (4−), Bi on La (3−), Bi on Au (4−), Bi on Au (3−) and La on Bi (2−) are left out, since each doesn't hold that charge here, and gives electrons to the conduction band or to distant atoms. Whether a defect holds a charge was tested only in PBEsol or r²SCAN, so a state that is left out might be held with the Fermi level between r²SCAN's band edge and HSE06's. Both limits lie beyond r²SCAN's own band edges, so such a state could pin the Fermi level sooner. A hole or an electron in a wide orbital that is made of a band's own states is taken to move with that band's edge from r²SCAN to HSE06. The formation energies above include that change, which is 0.21 eV for the Bi vacancy (3+), 0.11 eV for the Bi vacancy (2+, spin 1/2), 0.21 eV for interstitial Bi (4+, spin 1/2), 0.17 eV for interstitial La (3+), 0.17 eV for interstitial La (+), 0.09 eV for interstitial La (4+, spin 1/2), 0.09 eV for interstitial La (2+, spin 1/2), 0.21 eV for Bi on Au (4+), 0.11 eV for Bi on Au (3+, spin 1/2), 0.21 eV for La on Bi (2+), 0.42 eV for La on Bi (4+), 0.63 eV for La on Bi (6+), 0.32 eV for La on Bi (3+, spin 1/2), 0.11 eV for La on Bi (+, spin 1/2), 0.53 eV for La on Bi (5+, spin 1/2), 0.09 eV for La on Au (+, spin 1/2), 0.21 eV for Au on Bi (2+), 0.21 eV for Au on Bi (+, spin 1/2), 0.17 eV for the Bi vacancy (3−), 0.09 eV for the Bi vacancy (2−, spin 1/2), 0.11 eV for the La vacancy (2−, spin 1/2), 0.17 eV for interstitial Bi (−), 0.17 eV for Bi on La (2−), 0.09 eV for Bi on La (−, spin 1/2), 0.34 eV for Bi on Au (2−), 0.26 eV for Bi on Au (−, spin 1/2), 0.09 eV for La on Bi (−, spin 1/2), 0.17 eV for Au on Bi (4−), 0.09 eV for Au on Bi (3−, spin 1/2) and 0.11 eV for Au on La (−, spin 1/2)."]}, "run_times": {"this_property": ["Our DFT code, r²SCAN single point, 2 runs (20 atoms): 20 s (3×3×3 k-mesh) and 44 s (5×5×5 k-mesh) on 4 vCPUs (AMD EPYC).", "Our DFT code, r²SCAN single point with band energies, 2 runs (20 atoms, 4×4×4 k-mesh): 18 s (bands at 20 k-points) and 32 s (bands at 28 k-points) on 16 vCPUs (AMD EPYC).", "Our DFT code, r²SCAN single point with band energies (20 atoms, 4×4×4 k-mesh, bands at 12 k-points): 56 s on 4 vCPUs (AMD EPYC).", "Our DFT code, HSE06 single point with band energies (20 atoms, 3×3×3 k-mesh, bands at 3 k-points): 4.8 min on 16 vCPUs (AMD EPYC).", "Our DFT code, r²SCAN single point with band energies (20 atoms, 32 k-points, bands at 4 k-points): 32 s on 4 vCPUs (AMD EPYC).", "Our DFT code, r²SCAN DFPT Γ-point phonons, permittivity and Born charges with their ground state (20 atoms, 5×5×5 k-mesh, further k-points of its own for the field's response): 5.3 min on 16 vCPUs (AMD EPYC).", "pydefect, finite-size charge corrections, 165 runs: 2 to 4 s each on 4 vCPUs, summing to 6.2 min.", "Its runs, timed or not, include those on the perfect crystal, and any on an element, but not those behind its hull of competing phases."]}}